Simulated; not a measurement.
{"formula": "La3Ir4Zn7", "space_group": "C2/m", "property": "plasma frequency and Fermi velocity", "method": {"name": "r²SCAN", "program": "The DFT code and BoltzTraP2 26.3.1", "known_error": "In our tests on 28 metals, its plasma frequencies missed the measured ones by 13% in the median and were mostly too high, most of all in the magnets Fe and FeSn, at 1.7 and 2.6 times the measured."}, "notes": ["BoltzTraP2 interpolated the bands from 1662 irreducible k-points. The sums over the Fermi surface are at 300 K, without spin–orbit coupling. The plasma frequency is Drude's, unscreened. All electrons are taken to have one mean free path λ, which isn't calculated. Correlations that make electrons heavier are left out."], "values": {"plasma_frequency_eV": 3.18, "rms_fermi_velocity_1e5_m_per_s": 4.03, "resistivity_times_mean_free_path_1e-16_ohm_m2": 21.4, "lowest_plasma_frequency_eV": 2.32, "highest_plasma_frequency_eV": 3.57, "resistivity_times_mean_free_path_along_best_axis_1e-16_ohm_m2": 17.1, "resistivity_times_mean_free_path_along_worst_axis_1e-16_ohm_m2": 37.0}, "structure": {"cell": {"a": 15.299, "b": 4.337, "c": 9.735, "beta": 125.46}, "sites": [["La", "2a", 0, 0, 0], ["La", "4i", 0.3049, 0, 0.2953], ["Ir", "4i", 0.0983, 0, 0.8089], ["Ir", "4i", 0.3204, 0, 0.7088], ["Zn", "2c", 0, 0, 0.5], ["Zn", "4i", 0.1414, 0, 0.4066], ["Zn", "4i", 0.3167, 0, 0.9825], ["Zn", "4i", 0.4906, 0, 0.7254]], "relaxed_in": "r²SCAN", "starting_structure": "a calculated one from the Alexandria database"}, "ground_state": {"method": "r²SCAN", "program": "dft", "energy_above_hull_meV_per_atom": 50, "magnetic_order": "none"}, "notes_on_the_results": {"notes": ["The plasma frequency is 3.57 eV at 7° from a, 3.49 along b and 2.32 at 7° from the normal to the ab plane, with a root mean square of 3.18. On their own k-mesh, these sums have 0.45 states per eV and atom at the Fermi level.", "The resistivity times λ is 17.1 × 10⁻¹⁶ Ω m² at 6° from a, 18.3 along b and 37.0 at 6° from the normal to the ab plane, with a harmonic mean of 21.4."]}, "run_times": {"this_property": ["r²SCAN single point with band energies, 8 runs (14 atoms, 200 k-points): from 14 s (bands at 85 k-points) to 63 s (bands at 320 k-points) on 16 vCPUs, summing to 4.4 min.", "BoltzTraP2, band interpolation and Boltzmann transport, 4 runs (14 atoms): from 3 s (7 bands, 85 irreducible k-points) to 14 s (8 bands, 1,662 irreducible k-points) on 4 vCPUs (AMD EPYC), summing to 24 s.", "Together these used 72 vCPU-minutes."]}}